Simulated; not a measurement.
{"formula": "Sn2Nb2O7", "space_group": "Fd-3m", "property": "Mössbauer parameters", "of": {"nucleus": "119Sn"}, "method": {"name": "r²SCAN", "program": "dft", "known_error": "In our tests its isomer shifts missed 27 measured ones by 0.12 mm/s on average, and its splittings were typically a quarter off, and too large for tin(II)."}, "notes": ["The parameters are for atoms at rest. Velocities are for the γ ray of 23.87 keV. The splitting has the sign of eQVzz, for the excited level's tabulated quadrupole moment Q of −132 mb (Stone, IAEA, INDC(NDS)-0833, 2021).", "The isomer shift is against CaSnO₃ or SnO₂, from the density at the nucleus by a straight line that is fitted to the measured shifts of 27 sites. How well it ranks similar crystals hasn't been tested.", "Spin–orbit coupling is left out, which can move the gradients at and beside Sn. In our tests it moved some heavy elements' by next to nothing, and Bi's in Bi₂Se₃ by over half."], "structure": {"origin_choice": 2, "cell": {"a": 10.618}, "sites": [["Sn", "16c", 0, 0, 0], ["Nb", "16d", 0.5, 0.5, 0.5], ["O", "8a", 0.125, 0.125, 0.125], ["O", "48f", 0.4363, 0.125, 0.125]], "relaxed_in": "r²SCAN", "starting_structure": "a calculated one from the Materials Project"}, "values": {"sites": {"Sn": {"isomer_shift_mm_per_s": 4.23, "quadrupole_splitting_mm_per_s": 2.01, "Vzz_1e21_V_per_m2": -24.2, "asymmetry": 0, "Vzz_axis": "along ⟨111⟩ (towards a neighbouring O)"}}}, "ground_state": {"method": "r²SCAN", "program": "dft", "energy_above_hull_meV_per_atom": 144, "magnetic_order": "none"}, "notes_on_the_results": {"notes": ["By Löwdin's projections, Sn's valence shell holds 1.86 s and 1.13 p electrons, of which the p orbital along the axis of Vzz holds 0.49 electrons, and the two across it 0.32 each on average. These counts move charge from anions to cations, so they compare only between sites with like neighbours, and to about 0.03 electron. In our tests an imbalance of under 0.2 electron followed the gradient poorly. In a few test crystals an s electron was worth about +3.6 mm/s of shift, and a p electron −0.4.", "The remaining notes are on the crystal's structure and ground state.", "At its size, the gap in r²SCAN is typically 20 to 40% too narrow, by our tests, and can be under half the real one."]}, "run_times": {"this_property": ["r²SCAN single point with electric field gradients (22 atoms, 5×5×5 k-mesh): 9 s on 4 vCPUs (AMD EPYC).", "r²SCAN single point (22 atoms, 5×5×5 k-mesh): 14 s on 4 vCPUs (AMD EPYC).", "Together these used 92 vCPU-seconds."]}}